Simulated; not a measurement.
{"formula": "Ta2NiB3", "space_group": "Fmmm", "property": "electric field gradients and quadrupole couplings", "method": {"name": "r²SCAN", "program": "our DFT code", "known_error": "In our tests on 74 crystals, 83 quadrupole couplings of various elements lay typically 10% from the measured ones, and within 25% four times in five, though small ones can be far off."}, "notes": ["The gradients are for atoms at rest. Vzz is the tensor's principal value of largest size. A coupling is the size of eQVzz/h, for the isotope's tabulated quadrupole moment Q (Stone, IAEA, INDC(NDS)-0833, 2021). A site's number counts its element's sites in the structure's order.", "Spin–orbit coupling is left out, which can move the gradients at and beside Ta. In our tests it moved some heavy elements' by next to nothing, and Bi's in Bi₂Se₃ by over half.", "The gradient at Ni is less sure than the known error says. In our repeats of gradients over 0.3 × 10²¹ V/m² that passed our other checks, our DFT code's and VASP's sizes differed by over a quarter at 17 of 48 sites of Ni and 12 of 44 of Ir, against 4% of all others."], "caution": "Some of these results are doubtful; see the notes after them.", "values": {"sites": {"Ta1": {"Vzz_1e21_V_per_m2": 10.7, "asymmetry": 0.79, "isotope": "181Ta", "quadrupole_coupling_size_MHz": 820, "highest_NQR_line_MHz": 164}, "Ta2": {"Vzz_1e21_V_per_m2": -14.0, "asymmetry": 0.56, "isotope": "181Ta", "quadrupole_coupling_size_MHz": 1071, "highest_NQR_line_MHz": 222}, "Ni": {"Vzz_1e21_V_per_m2": -2.15, "asymmetry": 0.73, "isotope": "61Ni", "quadrupole_coupling_size_MHz": 8.41, "highest_NQR_line_MHz": 4.56}, "B1": {"Vzz_1e21_V_per_m2": -0.38, "asymmetry": 0.88, "Vzz_axis": "along c (towards a neighbouring Ni)", "isotope": "11B", "quadrupole_coupling_size_MHz": 0.373, "highest_NQR_line_MHz": 0.209}, "B2": {"Vzz_1e21_V_per_m2": -0.39, "asymmetry": 0.73, "Vzz_axis": "towards a neighbouring Ni", "isotope": "11B", "quadrupole_coupling_size_MHz": 0.384, "highest_NQR_line_MHz": 0.209}}}, "structure": {"cell": {"a": 6.531, "b": 6.646, "c": 11.293}, "sites": [["Ta", "8f", 0.25, 0.25, 0.25], ["Ta", "8h", 0, 0.2427, 0], ["Ni", "8i", 0, 0, 0.3325], ["B", "8i", 0, 0, 0.1579], ["B", "16n", 0.237, 0, 0.0793]], "relaxed_in": "r²SCAN", "starting_structure": "a calculated one from the Alexandria database"}, "ground_state": {"method": "r²SCAN", "program": "our DFT code", "energy_above_hull_meV_per_atom": 71, "magnetic_order": "none"}, "notes_on_the_results": {"notes": ["By Löwdin's projections, B1's p orbital along the axis of Vzz holds 0.94 electrons, and the two across it 0.90 each on average; B2's p orbital along the axis of Vzz holds 0.96 electrons, and the two across it 0.90 each on average. These counts move charge from anions to cations, so they compare only between sites with like neighbours, and to about 0.03 electron. In our tests an imbalance of under 0.2 electron followed the gradient poorly.", "At Ta1, Ta2 and Ni, a coarser mesh of k-points may change the gradient by up to a quarter, or by 0.04 × 10²¹ V/m² where it is small.", "Where the asymmetry is near 1, Vzz's sign and axis say little."]}, "run_times": {"this_property": ["Our DFT code, r²SCAN single point with electric field gradients, 2 runs (12 atoms): 9 s (864 k-points) and 13 s (1,568 k-points) on 16 vCPUs.", "Our DFT code, r²SCAN single point (12 atoms, 864 k-points): 9 s on 16 vCPUs (AMD EPYC).", "Together these used 8.3 vCPU-minutes."]}}